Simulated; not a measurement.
{"formula": "Tl2AgNpCl8", "space_group": "P2/m", "property": "a calculation that gave no result", "of": {"calculation": "a fit to the energies of spin orders", "settings": {"transition": "Néel"}}, "method": {"name": "a fit to the energies of spin orders, for the crystal as relaxed in r²SCAN+U (U = 1 eV on Np)", "program": "The DFT code for the ground state"}, "notes": ["The remaining notes are on the crystal's structure and ground state.", "The ground state's moments on neptunium are the spins alone, without the orbital moments that spin–orbit coupling brings. The real moments on neptunium, and their order, may be quite different, or they may vanish.", "r²SCAN+U can choose the wrong magnetic order, or give one to a crystal that really has none."], "caution": "The crystal's structure or ground state is in some doubt; see the notes after the results.", "structure": {"cell": {"a": 7.011, "b": 8.203, "c": 6.593, "beta": 92.42}, "sites": [["Tl", "2i", 0, 0.2314, 0], ["Ag", "1g", 0.5, 0, 0.5], ["Np", "1h", 0.5, 0.5, 0.5], ["Cl", "2m", 0.2072, 0, 0.3004], ["Cl", "2n", 0.1773, 0.5, 0.2887], ["Cl", "4o", 0.3711, 0.2662, 0.7318]], "relaxed_in": "r²SCAN+U (U = 1 eV on Np)", "starting_structure": "a calculated one from the Alexandria database"}, "ground_state": {"method": "r²SCAN+U", "program": "dft", "energy_above_hull_meV_per_atom": 81, "magnetic_order": "antiferromagnetic"}, "notes_on_the_results": {"notes": ["The calculation in r²SCAN+U (U = 1 eV on Np) gave no ordering temperature. The couplings were to be fitted to the energies of collinear orders. 14 runs were made, in cells of up to 24 atoms, of which 4 are left out, for moments that changed their sizes or directions. The k-meshes have 48 to 96 points. That leaves too few to fix the couplings, so there are no values. Spins that turn over or change size with their order don't follow a Heisenberg model.", "The remaining notes are on the crystal's structure and ground state.", "The crystal's relaxation moved far from the starting structure.", "The crystal has moments on Ag, which has no U, and in our tests on such compounds so narrow a gap in r²SCAN+U was typically a seventh of HSE06's."]}, "run_times": {"this_calculation": ["r²SCAN+U single point, 14 runs (spin-polarised): from 40 s (12 atoms, 96 k-points) to 6.3 min (24 atoms, 48 k-points) on 16 vCPUs (Intel Xeon), summing to 28 min."]}}